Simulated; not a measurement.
{"formula": "NdBr3", "space_group": "Cmcm", "property": "Seebeck coefficient against doping and temperature", "of": {"carriers": "electrons"}, "method": {"name": "Boltzmann equation at a constant relaxation time, on HSE06's bands without spin–orbit coupling, as our own script fitted them to its levels and r²SCAN's", "program": "Our DFT code and BoltzTraP2 26.3.1", "known_error": "In our only tests with gaps over 1 eV in r²SCAN, on three oxides and TiCoSb, whose gaps reach 2.2 eV, it fell short of all 14 measured coefficients, typically by a third. Those tests were with spin–orbit coupling. Our checks add no k-points between the lines that a note describes, so a value can occasionally be off by several times what they show, above all where many bands cross near an edge, as in a supercell."}, "notes": ["Each mass is that of one parabolic band with as many electrons and the same conductivity or Seebeck coefficient.", "The values without an axis are for grains of all orientations side by side.", "While one sign of carrier conducts, the coefficient depends on how the relaxation time changes with energy, and not on its length. The second set of values has scattering in proportion to the density of states, which in doped crystals missed measurements by more, nearly always falling short, and sometimes had the wrong sign.", "The highest power factor is sought among the dopings of 10¹⁷ to 10²¹ per cm³ that give the coefficient the carriers' own sign, and leave the Fermi level within 0.5 eV of the gap.", "Doping only moves the Fermi level in the static crystal's bands, which is crude at 10²¹ per cm³. Phonon drag and polarons are left out, and whether the crystal can be so doped or so heated isn't calculated.", "The remaining notes are on the crystal's structure and ground state.", "Nd is calculated as trivalent, with its 4f electrons held in the core, so their moment and levels are left out. Its PAW file is pslibrary's, regenerated with an added f projector that was set by agreement with VASP.", "The gap in r²SCAN+rVV10 is usually too narrow, but the 4f levels that are left out, above all Pr's and Tb's, can really lie inside a wide gap, and make the real one narrower still."], "caution": "Some of these results are doubtful; see the notes after them.", "values": {"net_doping_per_cm3": [1e+18, 1e+19, 1e+20, 1e+21], "seebeck_coefficient_microvolt_per_K": {"300 K": [-499, -303, -126, -35], "600 K": [-588, -390, -200, -68], "900 K": [-642, -444, -250, -95]}, "seebeck_coefficient_with_scattering_by_density_of_states_microvolt_per_K": {"300 K": [-457, -262, -96, -5], "600 K": [-542, -345, -158, -23], "900 K": [-589, -391, -198, -44]}, "seebeck_coefficient_by_axis_microvolt_per_K": {"a": {"300 K": [-502, -306, -129, -41], "600 K": [-594, -396, -207, -80], "900 K": [-653, -455, -263, -112]}, "b": {"300 K": [-500, -304, -127, -35], "600 K": [-588, -391, -201, -66], "900 K": [-641, -443, -249, -88]}, "c": {"300 K": [-493, -297, -120, -19], "600 K": [-576, -378, -188, -39], "900 K": [-621, -423, -228, -59]}}, "conductivity_over_relaxation_time_1e18_per_ohm_m_s": {"300 K": [0.028, 0.28, 2.8, 26], "600 K": [0.028, 0.28, 2.8, 25], "900 K": [0.027, 0.27, 2.7, 25]}, "conductivity_over_relaxation_time_by_axis_1e18_per_ohm_m_s": {"a": {"300 K": [0.034, 0.34, 3.5, 37], "600 K": [0.035, 0.35, 3.5, 37], "900 K": [0.035, 0.36, 3.6, 37]}, "b": {"300 K": [0.027, 0.27, 2.8, 26], "600 K": [0.027, 0.27, 2.7, 25], "900 K": [0.027, 0.27, 2.7, 24]}, "c": {"300 K": [0.022, 0.22, 2.2, 15], "600 K": [0.021, 0.21, 2.0, 14], "900 K": [0.019, 0.19, 1.8, 13]}}, "fermi_level_above_the_conduction_band_bottom_eV": {"300 K": [-0.08, -0.02, 0.07, 0.34], "600 K": [-0.22, -0.1, 0.04, 0.32], "900 K": [-0.38, -0.2, -0.01, 0.31]}, "conductivity_mass_in_electron_masses": {"300 K": [1.0, 1.0, 1.0, 1.1], "600 K": [1.0, 1.0, 1.0, 1.1], "900 K": [1.0, 1.0, 1.0, 1.1]}, "seebeck_mass_in_electron_masses": {"300 K": [1.0, 1.0, 1.0, 1.2], "600 K": [1.0, 1.0, 1.0, 1.2], "900 K": [1.1, 1.1, 1.1, 1.1]}, "highest_power_factor_over_relaxation_time_1e10_W_per_m_K2_s": {"300 K": 4.5, "600 K": 12, "900 K": 23}, "doping_at_that_power_factor_per_cm3": {"300 K": 9e+19, "600 K": 3e+20, "900 K": 6e+20}, "seebeck_coefficient_at_that_power_factor_microvolt_per_K": {"300 K": -131, "600 K": -132, "900 K": -126}, "gap_of_these_bands_eV": 3.65}, "structure": {"cell": {"a": 4.113, "b": 12.658, "c": 9.165}, "sites": [["Nd", "4c", 0, 0.2433, 0.25], ["Br", "4c", 0, 0.5801, 0.25], ["Br", "8f", 0, 0.1447, 0.5648]], "relaxed_in": "r²SCAN+rVV10", "starting_structure": "a calculated one from the Materials Project"}, "ground_state": {"method": "r²SCAN+rVV10", "program": "our DFT code", "energy_above_hull_meV_per_atom": 0, "magnetic_order_without_4f_moments": "none"}, "notes_on_the_results": {"notes": ["The bands are r²SCAN's, corrected by a fit to HSE06's own levels at 59 k-points. Near the edges the fit misses a point that is left out of it by about 2 meV, on average.", "The bands have a gap of 3.65 eV, against a gap of 3.03 eV in r²SCAN. The 4f electrons of Nd are held in the core. That leaves out their moments, which would scatter the carriers, and their levels, which may lie in the gap and trap them.", "Within 0.3 eV of their bottom, the conduction bands have minima at the zone-boundary point k = (0, 1, 0) (one valley). Here k is in the reciprocal axes of the conventional cell. Valleys with a barrier of under 15 meV between them count as one. Where two bands cross, the interpolation can make the crossing look like a valley.", "These bands leave out spin–orbit coupling, which our DFT code can't give with the PAW files that we made to hold 4f in the core. It would change the coefficient wherever it splits or moves a band's edge. In VASP's r²SCAN, the bands have a gap of 2.92 eV with it, and a gap of 3.03 eV without.", "The sums count the calculated bands' states within 1.2 eV of the band edges, with BoltzTraP2's limit on the Fermi function's argument (fd._FD_XMAX) set to 60. For the second set, our script finds the mean squared velocity at each energy in bins of 0.005 meV, on up to eight randomly shifted k-meshes.", "BoltzTraP2 interpolated the bands from 546 k-points that symmetry leaves distinct, and misses further points near the edges by about 1 meV. The crystal's lattice planes lie up to 9.2 Å apart, so each k-point near a band edge was put on a line of 12 across the zone, at right angles to those planes. As a check, the sums were repeated with lines of half as many, and with a Fourier series that is smoother from one line to the next, each time with other random shifts. That changes the given tables of Seebeck coefficients and conductivities by 4% or less, with a coefficient's size taken as at least 86 μV/K and at most 500."]}, "run_times": {"this_property": ["Our DFT code, r²SCAN single point, 2 runs (8 atoms): 9 s (48 k-points) and 10 s (162 k-points) on 4 vCPUs (AMD EPYC).", "Our DFT code, r²SCAN single point with band energies, 6 runs (8 atoms, 48 k-points): from 6 s (bands at 9 k-points) to 10 s (bands at 40 k-points) on 4 vCPUs (AMD EPYC), summing to 48 s.", "Our DFT code, r²SCAN single point with band energies (8 atoms, 48 k-points, bands at 118 k-points): 7 s on 16 vCPUs (AMD EPYC).", "Gaussian-process model of a hybrid's correction to the bands, 3 runs: 1 to 2 s each on 4 vCPUs (Intel Xeon), summing to 4 s.", "Our DFT code, HSE06 single point with band energies, 2 runs (8 atoms, 24 k-points, light settings): 92 s (bands at 20 k-points) and 2.3 min (bands at 28 k-points) on 16 vCPUs (AMD EPYC).", "Our DFT code, r²SCAN single point with band energies, 2 runs (8 atoms, 48 k-points, bands at 181 k-points): 27 to 29 s each on 16 vCPUs (Intel Xeon).", "BoltzTraP2, band interpolation and Boltzmann transport, 3 runs (8 atoms, 10 bands): from 14 s (546 irreducible k-points) to 21 s (404 irreducible k-points) on 4 vCPUs (AMD EPYC), summing to 53 s.", "BoltzTraP2, band interpolation and search for valleys (8 atoms, 10 bands, 190 irreducible k-points): 3 s on 4 vCPUs (AMD EPYC).", "Together these used 87 vCPU-minutes."]}}